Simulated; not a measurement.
{"formula": "C30H48O2", "space_group": "P-1", "property": "electric field gradients and quadrupole couplings", "method": {"name": "r²SCAN+rVV10", "program": "dft", "known_error": "In our tests on 74 crystals, 83 quadrupole couplings of various elements lay typically 10% from the measured ones, and within 25% four times in five, though small ones can be far off."}, "notes": ["The gradients are for atoms at rest. Vzz is the tensor's principal value of largest size. A coupling is the size of eQVzz/h, for the isotope's tabulated quadrupole moment Q (Stone, IAEA, INDC(NDS)-0833, 2021). A site's number counts its element's sites in the structure's order.", "Our tests had no ²H. Where water or a CH₃, NH₃ or NH₄ group turns, a measured coupling is an average, and can be far smaller.", "The remaining notes are on the crystal's structure and ground state.", "In a crystal of molecules, the gap in r²SCAN+rVV10 was typically 35 to 45% narrower than by G₀W₀ in our tests."], "caution": "Some of these results are doubtful; see the notes after them.", "values": {"sites": {"C1": {"Vzz_1e21_V_per_m2": 2.76, "asymmetry": 0.31}, "C2": {"Vzz_1e21_V_per_m2": -0.25, "asymmetry": 0.43}, "C3": {"Vzz_1e21_V_per_m2": 2.15, "asymmetry": 0.26}, "C4": {"Vzz_1e21_V_per_m2": -0.28, "asymmetry": 0.13}, "C5": {"Vzz_1e21_V_per_m2": 2.33, "asymmetry": 0.28}, "C6": {"Vzz_1e21_V_per_m2": 1.71, "asymmetry": 0.12}, "C7": {"Vzz_1e21_V_per_m2": -0.4, "asymmetry": 0.5}, "C8": {"Vzz_1e21_V_per_m2": -3.37, "asymmetry": 0.11}, "C9": {"Vzz_1e21_V_per_m2": -0.36, "asymmetry": 0.18}, "C10": {"Vzz_1e21_V_per_m2": -0.47, "asymmetry": 0.81}, "C11": {"Vzz_1e21_V_per_m2": -0.31, "asymmetry": 0.5}, "C12": {"Vzz_1e21_V_per_m2": 0.33, "asymmetry": 0.62}, "C13": {"Vzz_1e21_V_per_m2": 4.46, "asymmetry": 0.05}, "C14": {"Vzz_1e21_V_per_m2": -0.59, "asymmetry": 0.92}, "C15": {"Vzz_1e21_V_per_m2": -0.36, "asymmetry": 0.78}, "H1": {"Vzz_1e21_V_per_m2": 2.72, "asymmetry": 0.03, "isotope": "2H", "quadrupole_coupling_size_MHz": 0.188, "highest_NQR_line_MHz": 0.142}, "H2": {"Vzz_1e21_V_per_m2": 2.73, "asymmetry": 0.02, "isotope": "2H", "quadrupole_coupling_size_MHz": 0.189, "highest_NQR_line_MHz": 0.143}, "H3": {"Vzz_1e21_V_per_m2": 2.92, "asymmetry": 0.07, "isotope": "2H", "quadrupole_coupling_size_MHz": 0.202, "highest_NQR_line_MHz": 0.155}, "H4": {"Vzz_1e21_V_per_m2": 2.7, "asymmetry": 0.02, "isotope": "2H", "quadrupole_coupling_size_MHz": 0.187, "highest_NQR_line_MHz": 0.141}, "H5": {"Vzz_1e21_V_per_m2": 2.72, "asymmetry": 0.02, "isotope": "2H", "quadrupole_coupling_size_MHz": 0.188, "highest_NQR_line_MHz": 0.142}, "H6": {"Vzz_1e21_V_per_m2": 2.71, "asymmetry": 0.02, "isotope": "2H", "quadrupole_coupling_size_MHz": 0.187, "highest_NQR_line_MHz": 0.141}, "H7": {"Vzz_1e21_V_per_m2": 2.72, "asymmetry": 0.03, "isotope": "2H", "quadrupole_coupling_size_MHz": 0.188, "highest_NQR_line_MHz": 0.142}, "H8": {"Vzz_1e21_V_per_m2": 2.92, "asymmetry": 0.07, "isotope": "2H", "quadrupole_coupling_size_MHz": 0.201, "highest_NQR_line_MHz": 0.154}, "H9": {"Vzz_1e21_V_per_m2": 2.7, "asymmetry": 0.02, "isotope": "2H", "quadrupole_coupling_size_MHz": 0.186, "highest_NQR_line_MHz": 0.141}, "H10": {"Vzz_1e21_V_per_m2": 2.93, "asymmetry": 0.09, "isotope": "2H", "quadrupole_coupling_size_MHz": 0.203, "highest_NQR_line_MHz": 0.157}, "H11": {"Vzz_1e21_V_per_m2": 2.69, "asymmetry": 0.02, "isotope": "2H", "quadrupole_coupling_size_MHz": 0.186, "highest_NQR_line_MHz": 0.14}, "H12": {"Vzz_1e21_V_per_m2": 2.73, "asymmetry": 0.03, "isotope": "2H", "quadrupole_coupling_size_MHz": 0.188, "highest_NQR_line_MHz": 0.143}, "H13": {"Vzz_1e21_V_per_m2": 2.74, "asymmetry": 0.03, "isotope": "2H", "quadrupole_coupling_size_MHz": 0.19, "highest_NQR_line_MHz": 0.143}, "H14": {"Vzz_1e21_V_per_m2": 2.82, "asymmetry": 0.03, "isotope": "2H", "quadrupole_coupling_size_MHz": 0.195, "highest_NQR_line_MHz": 0.148}, "H15": {"Vzz_1e21_V_per_m2": 2.79, "asymmetry": 0.03, "isotope": "2H", "quadrupole_coupling_size_MHz": 0.193, "highest_NQR_line_MHz": 0.146}, "H16": {"Vzz_1e21_V_per_m2": 2.72, "asymmetry": 0.02, "isotope": "2H", "quadrupole_coupling_size_MHz": 0.188, "highest_NQR_line_MHz": 0.142}, "H17": {"Vzz_1e21_V_per_m2": 2.61, "asymmetry": 0.07, "isotope": "2H", "quadrupole_coupling_size_MHz": 0.181, "highest_NQR_line_MHz": 0.139}, "H18": {"Vzz_1e21_V_per_m2": 2.71, "asymmetry": 0.03, "isotope": "2H", "quadrupole_coupling_size_MHz": 0.187, "highest_NQR_line_MHz": 0.142}, "H19": {"Vzz_1e21_V_per_m2": 2.71, "asymmetry": 0.02, "isotope": "2H", "quadrupole_coupling_size_MHz": 0.187, "highest_NQR_line_MHz": 0.141}, "H20": {"Vzz_1e21_V_per_m2": 2.71, "asymmetry": 0.03, "isotope": "2H", "quadrupole_coupling_size_MHz": 0.188, "highest_NQR_line_MHz": 0.142}, "H21": {"Vzz_1e21_V_per_m2": 2.73, "asymmetry": 0.02, "isotope": "2H", "quadrupole_coupling_size_MHz": 0.189, "highest_NQR_line_MHz": 0.143}, "H22": {"Vzz_1e21_V_per_m2": 2.75, "asymmetry": 0.02, "isotope": "2H", "quadrupole_coupling_size_MHz": 0.19, "highest_NQR_line_MHz": 0.143}, "H23": {"Vzz_1e21_V_per_m2": 2.6, "asymmetry": 0.06, "isotope": "2H", "quadrupole_coupling_size_MHz": 0.18, "highest_NQR_line_MHz": 0.138}, "H24": {"Vzz_1e21_V_per_m2": 2.78, "asymmetry": 0.02, "isotope": "2H", "quadrupole_coupling_size_MHz": 0.192, "highest_NQR_line_MHz": 0.145}, "O": {"Vzz_1e21_V_per_m2": 16.8, "asymmetry": 0.65, "Vzz_axis": "at 31° to its shortest bond (to C)", "isotope": "17O", "quadrupole_coupling_size_MHz": 10.4, "highest_NQR_line_MHz": 2.92}}}, "structure": {"cell": {"a": 7.247, "b": 9.117, "c": 10.245, "alpha": 69.09, "beta": 77.16, "gamma": 89.85}, "sites": [["C", "2i", 0.0459, 0.2567, 0.0333], ["C", "2i", 0.0435, 0.1986, 0.5143], ["C", "2i", 0.0659, 0.9498, 0.0321], ["C", "2i", 0.0801, 0.6712, 0.5466], ["C", "2i", 0.0738, 0.7954, 0.0306], ["C", "2i", 0.1775, 0.1602, 0.0976], ["C", "2i", 0.1784, 0.2455, 0.5896], ["C", "2i", 0.1882, 0.0092, 0.0968], ["C", "2i", 0.2166, 0.718, 0.6211], ["C", "2i", 0.3012, 0.1153, 0.6519], ["C", "2i", 0.3342, 0.5854, 0.6874], ["C", "2i", 0.4103, 0.5018, 0.1744], ["C", "2i", 0.4418, 0.9652, 0.2155], ["C", "2i", 0.4377, 0.1657, 0.7246], ["C", "2i", 0.4699, 0.6312, 0.7633], ["H", "2i", 0.0108, 0.4339, 0.3771], ["H", "2i", 0.0467, 0.9073, 0.41], ["H", "2i", 0.0401, 0.3749, 0.0352], ["H", "2i", 0.0963, 0.28, 0.6762], ["H", "2i", 0.1247, 0.1644, 0.427], ["H", "2i", 0.1363, 0.7576, 0.7047], ["H", "2i", 0.1599, 0.6363, 0.4594], ["H", "2i", 0.174, 0.7203, 0.0804], ["H", "2i", 0.2099, 0.011, 0.7291], ["H", "2i", 0.2698, 0.2056, 0.1465], ["H", "2i", 0.2391, 0.4827, 0.7639], ["H", "2i", 0.2699, 0.3507, 0.5139], ["H", "2i", 0.3116, 0.8203, 0.5441], ["H", "2i", 0.3115, 0.4672, 0.1218], ["H", "2i", 0.3271, 0.5388, 0.2585], ["H", "2i", 0.3581, 0.2008, 0.8112], ["H", "2i", 0.3618, 0.0026, 0.301], ["H", "2i", 0.3817, 0.079, 0.5657], ["H", "2i", 0.3882, 0.6676, 0.8488], ["H", "2i", 0.4154, 0.5462, 0.6036], ["H", "2i", 0.4372, 0.2649, 0.3133], ["H", "2i", 0.4695, 0.7312, 0.3528], ["H", "2i", 0.4703, 0.9321, 0.868], ["H", "2i", 0.4998, 0.6054, 0.0948], ["O", "2i", 0.3111, 0.9084, 0.1544]], "relaxed_in": "r²SCAN+rVV10", "starting_structure": "a measured one from the Crystallography Open Database"}, "ground_state": {"method": "r²SCAN+rVV10", "program": "dft", "energy_above_hull_meV_per_atom": 81, "magnetic_order": "none"}, "notes_on_the_results": {"notes": ["By Löwdin's projections, O's p orbital along the axis of Vzz holds 1.26 electrons, and the two across it 1.72 each on average. These counts move charge from anions to cations, so they compare only between sites with like neighbours, and to about 0.03 electron. In our tests such counts followed large changes of a gradient, but not always those of about 10%.", "Where the asymmetry is near 1, Vzz's sign and axis say little.", "The remaining notes are on the crystal's structure and ground state.", "Its volume ends 9% smaller than in the measured structure from which it began. The calculation leaves out thermal and zero-point expansion."]}, "run_times": {"this_property": ["r²SCAN+rVV10 single point with electric field gradients (80 atoms, 80 k-points): 28 s on 16 vCPUs (AMD EPYC).", "r²SCAN+rVV10 single point (80 atoms, 80 k-points): 98 s on 16 vCPUs (Intel Xeon).", "Together these used 34 vCPU-minutes."]}}